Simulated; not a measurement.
{"series": "A radical breaks one of a surface atom's bonds (the etchant: F; the atom's end groups: F₃; the atom's bonds to the solid: 1; the atom that the radical attacks: the reacting one; the earlier steps: 1 × HF; the kind of bond: one to the solid)", "what_changes": "the surface and its site", "about": "These values are gathered from the members' own records, and the series may have further members that aren't given here. A pair of members is compared in the methods that have both. The methods disagree on it if two put it in opposite orders, each by more than any stated margin, and it's otherwise too close to tell if one is within that margin. Signs are counted likewise. A percentage is null where the mean size is within the margin. Agreement between methods doesn't show that they're right.", "quantities": [{"quantity": "the barrier from the lowest earlier minimum on the surface to the saddle, in eV", "methods_and_checks": ["Plane-wave PAW DFT on slabs in the DFT code, with no zero-point terms. A learned potential proposed the structures, r²SCAN+rVV10 converged them, and any other method is a single point on those. For five abstractions of H from silanes and germane by H or Br atoms in the gas, whose measured activation energies are 0.03 to 0.22 eV, r²SCAN+rVV10 and HSE06-D3(BJ) gave no barrier, and CCSD(T) on r²SCAN+rVV10's paths was 67% too low, so all missed our mark. The highest step of one atom's removal didn't predict the measured activation energies of eight whole etches of Si and SiO₂, and missed our mark. Three of those, all by halogens or their atoms, had a stage for which no path to a stable product was found, and the other five were off by 0.8 eV on average (about 80%). RPBE has no dispersion term, so can put a state that dispersion binds, as it does a large adsorbed molecule, far too high. The methods' agreement is therefore also counted without it. A value “on a cluster” is a hybrid's on the slab, corrected to the named method on a cluster that is cut from it, and so isn't independent of that hybrid's."], "members": [{"member": "amorphous SiO₂ with 4.1 F per nm²; site 2; (*O)SiF₃; bond to *O (a back bond)", "note": "Its own record lists a doubt. It counts from an adsorbed form off the path, and 0.08 eV of it in r²SCAN+rVV10 is only the rise from there to the path's start. Its path was found by leading the etchant in along one line, and a free one may react elsewhere first.", "r²SCAN+rVV10": 0.08, "CCSD(T) on a cluster": 0.37, "HSE06-D3(BJ)": 0.1, "rev-vdW-DF2": 0.05, "RPBE": 0.03, "ωB97M-V on a cluster": 0.14}, {"member": "α-quartz SiO₂(0001) with 9.7 F per nm²; site 1; (*O)SiF₃; bond to *O (a back bond)", "note": "Its own record lists a doubt.", "r²SCAN+rVV10": 0.19, "CCSD(T) on a cluster": 0.72, "HSE06-D3(BJ)": 0.44, "rev-vdW-DF2": -0.03, "RPBE": 0.17, "ωB97M-V on a cluster": 0.51}], "agreement": {"margin": 0.03, "all methods but CCSD(T) on a cluster and RPBE and ωB97M-V on a cluster": {"on_each_member's_sign": {"agree": 1, "disagree": 0, "too_close_to_tell": 1}, "on_each_pair's_order": {"agree": 0, "disagree": 1}}, "all methods": {"on_each_member's_sign": {"agree": 0, "disagree": 0, "too_close_to_tell": 2}, "on_each_pair's_order": {"agree": 0, "disagree": 1}}, "HSE06-D3(BJ) against r²SCAN+rVV10": {"on_each_member's_sign": {"agree": 2, "disagree": 0}, "on_each_pair's_order": {"agree": 1, "disagree": 0}, "mean_difference": 0.135, "mean_absolute_difference_as_percent_of_the_mean_size": 100.0, "mean_absolute_difference_in_changes_between_members_as_percent_of_their_mean_size": 209.1}, "rev-vdW-DF2 against r²SCAN+rVV10": {"on_each_member's_sign": {"agree": 1, "disagree": 0, "too_close_to_tell": 1}, "on_each_pair's_order": {"agree": 0, "disagree": 1}, "mean_difference": -0.125, "mean_absolute_difference_as_percent_of_the_mean_size": 92.6, "mean_absolute_difference_in_changes_between_members_as_percent_of_their_mean_size": 172.7}, "CCSD(T) on a cluster against r²SCAN+rVV10": {"on_each_member's_sign": {"agree": 2, "disagree": 0}, "on_each_pair's_order": {"agree": 1, "disagree": 0}, "mean_difference": 0.41, "mean_absolute_difference_as_percent_of_the_mean_size": 303.7, "mean_absolute_difference_in_changes_between_members_as_percent_of_their_mean_size": 218.2}, "RPBE against r²SCAN+rVV10": {"on_each_member's_sign": {"agree": 1, "disagree": 0, "too_close_to_tell": 1}, "on_each_pair's_order": {"agree": 1, "disagree": 0}, "mean_difference": -0.035, "mean_absolute_difference_as_percent_of_the_mean_size": 25.9, "mean_absolute_difference_in_changes_between_members_as_percent_of_their_mean_size": 27.3}, "ωB97M-V on a cluster against r²SCAN+rVV10": {"on_each_member's_sign": {"agree": 2, "disagree": 0}, "on_each_pair's_order": {"agree": 1, "disagree": 0}, "mean_difference": 0.19, "mean_absolute_difference_as_percent_of_the_mean_size": 140.7, "mean_absolute_difference_in_changes_between_members_as_percent_of_their_mean_size": 236.4}}}, {"quantity": "the largest rise on the whole way from the reactants to the products, any desorption included, in eV", "methods_and_checks": ["Plane-wave PAW DFT on slabs in the DFT code, with no zero-point terms. A learned potential proposed the structures, r²SCAN+rVV10 converged them, and any other method is a single point on those. For five abstractions of H from silanes and germane by H or Br atoms in the gas, whose measured activation energies are 0.03 to 0.22 eV, r²SCAN+rVV10 and HSE06-D3(BJ) gave no barrier, and CCSD(T) on r²SCAN+rVV10's paths was 67% too low, so all missed our mark. The highest step of one atom's removal didn't predict the measured activation energies of eight whole etches of Si and SiO₂, and missed our mark. Three of those, all by halogens or their atoms, had a stage for which no path to a stable product was found, and the other five were off by 0.8 eV on average (about 80%). RPBE has no dispersion term, so can put a state that dispersion binds, as it does a large adsorbed molecule, far too high. The methods' agreement is therefore also counted without it. A value “on a cluster” is a hybrid's on the slab, corrected to the named method on a cluster that is cut from it, and so isn't independent of that hybrid's."], "members": [{"member": "amorphous SiO₂ with 4.1 F per nm²; site 2; (*O)SiF₃; bond to *O (a back bond)", "note": "Its own record lists a doubt. Its path was found by leading the etchant in along one line, and a free one may react elsewhere first.", "r²SCAN+rVV10": 0.28, "CCSD(T) on a cluster": 0.37, "HSE06-D3(BJ)": 0.25, "rev-vdW-DF2": 0.15, "RPBE": 0.03, "ωB97M-V on a cluster": 0.29}, {"member": "α-quartz SiO₂(0001) with 9.7 F per nm²; site 1; (*O)SiF₃; bond to *O (a back bond)", "note": "Its own record lists a doubt.", "r²SCAN+rVV10": 0.49, "CCSD(T) on a cluster": 0.76, "HSE06-D3(BJ)": 0.44, "rev-vdW-DF2": 0.35, "RPBE": 0.17, "ωB97M-V on a cluster": 0.51}], "agreement": {"margin": 0.03, "all methods but CCSD(T) on a cluster and RPBE and ωB97M-V on a cluster": {"on_each_member's_sign": {"agree": 2, "disagree": 0}, "on_each_pair's_order": {"agree": 1, "disagree": 0}}, "all methods": {"on_each_member's_sign": {"agree": 1, "disagree": 0, "too_close_to_tell": 1}, "on_each_pair's_order": {"agree": 1, "disagree": 0}}, "HSE06-D3(BJ) against r²SCAN+rVV10": {"on_each_member's_sign": {"agree": 2, "disagree": 0}, "on_each_pair's_order": {"agree": 1, "disagree": 0}, "mean_difference": -0.04, "mean_absolute_difference_as_percent_of_the_mean_size": 10.4, "mean_absolute_difference_in_changes_between_members_as_percent_of_their_mean_size": 9.5}, "rev-vdW-DF2 against r²SCAN+rVV10": {"on_each_member's_sign": {"agree": 2, "disagree": 0}, "on_each_pair's_order": {"agree": 1, "disagree": 0}, "mean_difference": -0.135, "mean_absolute_difference_as_percent_of_the_mean_size": 35.1, "mean_absolute_difference_in_changes_between_members_as_percent_of_their_mean_size": 4.8}, "CCSD(T) on a cluster against r²SCAN+rVV10": {"on_each_member's_sign": {"agree": 2, "disagree": 0}, "on_each_pair's_order": {"agree": 1, "disagree": 0}, "mean_difference": 0.18, "mean_absolute_difference_as_percent_of_the_mean_size": 46.8, "mean_absolute_difference_in_changes_between_members_as_percent_of_their_mean_size": 85.7}, "RPBE against r²SCAN+rVV10": {"on_each_member's_sign": {"agree": 1, "disagree": 0, "too_close_to_tell": 1}, "on_each_pair's_order": {"agree": 1, "disagree": 0}, "mean_difference": -0.285, "mean_absolute_difference_as_percent_of_the_mean_size": 74.0, "mean_absolute_difference_in_changes_between_members_as_percent_of_their_mean_size": 33.3}, "ωB97M-V on a cluster against r²SCAN+rVV10": {"on_each_member's_sign": {"agree": 2, "disagree": 0}, "on_each_pair's_order": {"agree": 1, "disagree": 0}, "mean_difference": 0.015, "mean_absolute_difference_as_percent_of_the_mean_size": 3.9, "mean_absolute_difference_in_changes_between_members_as_percent_of_their_mean_size": 4.8}}}, {"quantity": "the saddle's energy from the gas, in eV", "methods_and_checks": ["Plane-wave PAW DFT on slabs in the DFT code, with no zero-point terms. A learned potential proposed the structures, r²SCAN+rVV10 converged them, and any other method is a single point on those. For five abstractions of H from silanes and germane by H or Br atoms in the gas, whose measured activation energies are 0.03 to 0.22 eV, r²SCAN+rVV10 and HSE06-D3(BJ) gave no barrier, and CCSD(T) on r²SCAN+rVV10's paths was 67% too low, so all missed our mark. The highest step of one atom's removal didn't predict the measured activation energies of eight whole etches of Si and SiO₂, and missed our mark. Three of those, all by halogens or their atoms, had a stage for which no path to a stable product was found, and the other five were off by 0.8 eV on average (about 80%). RPBE has no dispersion term, so can put a state that dispersion binds, as it does a large adsorbed molecule, far too high. The methods' agreement is therefore also counted without it. A value “on a cluster” is a hybrid's on the slab, corrected to the named method on a cluster that is cut from it, and so isn't independent of that hybrid's."], "members": [{"member": "amorphous SiO₂ with 4.1 F per nm²; site 2; (*O)SiF₃; bond to *O (a back bond)", "note": "Its own record lists a doubt. Its path was found by leading the etchant in along one line, and a free one may react elsewhere first.", "r²SCAN+rVV10": -0.29, "CCSD(T) on a cluster": 0.25, "HSE06-D3(BJ)": -0.02, "rev-vdW-DF2": -0.48, "RPBE": -0.16, "ωB97M-V on a cluster": 0.03}, {"member": "α-quartz SiO₂(0001) with 9.7 F per nm²; site 1; (*O)SiF₃; bond to *O (a back bond)", "note": "Its own record lists a doubt.", "r²SCAN+rVV10": 0.06, "CCSD(T) on a cluster": 0.76, "HSE06-D3(BJ)": 0.43, "rev-vdW-DF2": -0.2, "RPBE": 0.16, "ωB97M-V on a cluster": 0.49}], "agreement": {"margin": 0.03, "all methods but CCSD(T) on a cluster and RPBE and ωB97M-V on a cluster": {"on_each_member's_sign": {"agree": 0, "disagree": 1, "too_close_to_tell": 1}, "on_each_pair's_order": {"agree": 1, "disagree": 0}}, "all methods": {"on_each_member's_sign": {"agree": 0, "disagree": 2}, "on_each_pair's_order": {"agree": 1, "disagree": 0}}, "HSE06-D3(BJ) against r²SCAN+rVV10": {"on_each_member's_sign": {"agree": 1, "disagree": 0, "too_close_to_tell": 1}, "on_each_pair's_order": {"agree": 1, "disagree": 0}, "mean_difference": 0.32, "mean_absolute_difference_as_percent_of_the_mean_size": 182.9, "mean_absolute_difference_in_changes_between_members_as_percent_of_their_mean_size": 28.6}, "rev-vdW-DF2 against r²SCAN+rVV10": {"on_each_member's_sign": {"agree": 1, "disagree": 1}, "on_each_pair's_order": {"agree": 1, "disagree": 0}, "mean_difference": -0.225, "mean_absolute_difference_as_percent_of_the_mean_size": 128.6, "mean_absolute_difference_in_changes_between_members_as_percent_of_their_mean_size": 20.0}, "CCSD(T) on a cluster against r²SCAN+rVV10": {"on_each_member's_sign": {"agree": 1, "disagree": 1}, "on_each_pair's_order": {"agree": 1, "disagree": 0}, "mean_difference": 0.62, "mean_absolute_difference_as_percent_of_the_mean_size": 354.3, "mean_absolute_difference_in_changes_between_members_as_percent_of_their_mean_size": 45.7}, "RPBE against r²SCAN+rVV10": {"on_each_member's_sign": {"agree": 2, "disagree": 0}, "on_each_pair's_order": {"agree": 1, "disagree": 0}, "mean_difference": 0.115, "mean_absolute_difference_as_percent_of_the_mean_size": 65.7, "mean_absolute_difference_in_changes_between_members_as_percent_of_their_mean_size": 8.6}, "ωB97M-V on a cluster against r²SCAN+rVV10": {"on_each_member's_sign": {"agree": 1, "disagree": 0, "too_close_to_tell": 1}, "on_each_pair's_order": {"agree": 1, "disagree": 0}, "mean_difference": 0.375, "mean_absolute_difference_as_percent_of_the_mean_size": 214.3, "mean_absolute_difference_in_changes_between_members_as_percent_of_their_mean_size": 31.4}}}, {"quantity": "the adsorption energy, in eV", "methods_and_checks": ["Plane-wave PAW DFT on slabs in the DFT code, with no zero-point terms. A learned potential proposed the structures, r²SCAN+rVV10 converged them, and any other method is a single point on those. For five abstractions of H from silanes and germane by H or Br atoms in the gas, whose measured activation energies are 0.03 to 0.22 eV, r²SCAN+rVV10 and HSE06-D3(BJ) gave no barrier, and CCSD(T) on r²SCAN+rVV10's paths was 67% too low, so all missed our mark. The highest step of one atom's removal didn't predict the measured activation energies of eight whole etches of Si and SiO₂, and missed our mark. Three of those, all by halogens or their atoms, had a stage for which no path to a stable product was found, and the other five were off by 0.8 eV on average (about 80%). RPBE has no dispersion term, so can put a state that dispersion binds, as it does a large adsorbed molecule, far too high. The methods' agreement is therefore also counted without it. A value “on a cluster” is a hybrid's on the slab, corrected to the named method on a cluster that is cut from it, and so isn't independent of that hybrid's."], "members": [{"member": "amorphous SiO₂ with 4.1 F per nm²; site 2; (*O)SiF₃; bond to *O (a back bond)", "note": "Its own record lists a doubt.", "r²SCAN+rVV10": -0.37, "CCSD(T) on a cluster": -0.11, "HSE06-D3(BJ)": -0.12, "rev-vdW-DF2": -0.53, "RPBE": -0.19, "ωB97M-V on a cluster": -0.12}, {"member": "α-quartz SiO₂(0001) with 9.7 F per nm²; site 1; (*O)SiF₃; bond to *O (a back bond)", "note": "Its own record lists a doubt.", "r²SCAN+rVV10": -0.13, "CCSD(T) on a cluster": 0.04, "HSE06-D3(BJ)": -0.01, "rev-vdW-DF2": -0.17, "RPBE": -0.01, "ωB97M-V on a cluster": -0.02}], "agreement": {"margin": 0.03, "all methods but CCSD(T) on a cluster and RPBE and ωB97M-V on a cluster": {"on_each_member's_sign": {"agree": 1, "disagree": 0, "too_close_to_tell": 1}, "on_each_pair's_order": {"agree": 1, "disagree": 0}}, "all methods": {"on_each_member's_sign": {"agree": 1, "disagree": 1}, "on_each_pair's_order": {"agree": 1, "disagree": 0}}, "HSE06-D3(BJ) against r²SCAN+rVV10": {"on_each_member's_sign": {"agree": 1, "disagree": 0, "too_close_to_tell": 1}, "on_each_pair's_order": {"agree": 1, "disagree": 0}, "mean_difference": 0.185, "mean_absolute_difference_as_percent_of_the_mean_size": 74.0, "mean_absolute_difference_in_changes_between_members_as_percent_of_their_mean_size": 54.2}, "rev-vdW-DF2 against r²SCAN+rVV10": {"on_each_member's_sign": {"agree": 2, "disagree": 0}, "on_each_pair's_order": {"agree": 1, "disagree": 0}, "mean_difference": -0.1, "mean_absolute_difference_as_percent_of_the_mean_size": 40.0, "mean_absolute_difference_in_changes_between_members_as_percent_of_their_mean_size": 50.0}, "CCSD(T) on a cluster against r²SCAN+rVV10": {"on_each_member's_sign": {"agree": 1, "disagree": 1}, "on_each_pair's_order": {"agree": 1, "disagree": 0}, "mean_difference": 0.215, "mean_absolute_difference_as_percent_of_the_mean_size": 86.0, "mean_absolute_difference_in_changes_between_members_as_percent_of_their_mean_size": 37.5}, "RPBE against r²SCAN+rVV10": {"on_each_member's_sign": {"agree": 1, "disagree": 0, "too_close_to_tell": 1}, "on_each_pair's_order": {"agree": 1, "disagree": 0}, "mean_difference": 0.15, "mean_absolute_difference_as_percent_of_the_mean_size": 60.0, "mean_absolute_difference_in_changes_between_members_as_percent_of_their_mean_size": 25.0}, "ωB97M-V on a cluster against r²SCAN+rVV10": {"on_each_member's_sign": {"agree": 1, "disagree": 0, "too_close_to_tell": 1}, "on_each_pair's_order": {"agree": 1, "disagree": 0}, "mean_difference": 0.18, "mean_absolute_difference_as_percent_of_the_mean_size": 72.0, "mean_absolute_difference_in_changes_between_members_as_percent_of_their_mean_size": 58.3}}}, {"quantity": "the reaction energy, in eV", "methods_and_checks": ["Plane-wave PAW DFT on slabs in the DFT code, with no zero-point terms. A learned potential proposed the structures, r²SCAN+rVV10 converged them, and any other method is a single point on those. For five abstractions of H from silanes and germane by H or Br atoms in the gas, whose measured activation energies are 0.03 to 0.22 eV, r²SCAN+rVV10 and HSE06-D3(BJ) gave no barrier, and CCSD(T) on r²SCAN+rVV10's paths was 67% too low, so all missed our mark. The highest step of one atom's removal didn't predict the measured activation energies of eight whole etches of Si and SiO₂, and missed our mark. Three of those, all by halogens or their atoms, had a stage for which no path to a stable product was found, and the other five were off by 0.8 eV on average (about 80%). RPBE has no dispersion term, so can put a state that dispersion binds, as it does a large adsorbed molecule, far too high. The methods' agreement is therefore also counted without it. A value “on a cluster” is a hybrid's on the slab, corrected to the named method on a cluster that is cut from it, and so isn't independent of that hybrid's."], "members": [{"member": "amorphous SiO₂ with 4.1 F per nm²; site 2; (*O)SiF₃; bond to *O (a back bond)", "note": "Its own record lists a doubt.", "r²SCAN+rVV10": -0.72, "CCSD(T) on a cluster": -0.49, "HSE06-D3(BJ)": -0.54, "rev-vdW-DF2": -0.98, "RPBE": -1.21, "ωB97M-V on a cluster": -0.53}, {"member": "α-quartz SiO₂(0001) with 9.7 F per nm²; site 1; (*O)SiF₃; bond to *O (a back bond)", "note": "Its own record lists a doubt.", "r²SCAN+rVV10": -0.62, "CCSD(T) on a cluster": -0.45, "HSE06-D3(BJ)": -0.5, "rev-vdW-DF2": -0.95, "RPBE": -1.5, "ωB97M-V on a cluster": -0.49}], "agreement": {"margin": 0.03, "all methods but CCSD(T) on a cluster and RPBE and ωB97M-V on a cluster": {"on_each_member's_sign": {"agree": 2, "disagree": 0}, "on_each_pair's_order": {"agree": 0, "disagree": 0, "too_close_to_tell": 1}}, "all methods": {"on_each_member's_sign": {"agree": 2, "disagree": 0}, "on_each_pair's_order": {"agree": 0, "disagree": 1}}, "HSE06-D3(BJ) against r²SCAN+rVV10": {"on_each_member's_sign": {"agree": 2, "disagree": 0}, "on_each_pair's_order": {"agree": 1, "disagree": 0}, "mean_difference": 0.15, "mean_absolute_difference_as_percent_of_the_mean_size": 22.4, "mean_absolute_difference_in_changes_between_members_as_percent_of_their_mean_size": 60.0}, "rev-vdW-DF2 against r²SCAN+rVV10": {"on_each_member's_sign": {"agree": 2, "disagree": 0}, "on_each_pair's_order": {"agree": 0, "disagree": 0, "too_close_to_tell": 1}, "mean_difference": -0.295, "mean_absolute_difference_as_percent_of_the_mean_size": 44.0, "mean_absolute_difference_in_changes_between_members_as_percent_of_their_mean_size": 70.0}, "CCSD(T) on a cluster against r²SCAN+rVV10": {"on_each_member's_sign": {"agree": 2, "disagree": 0}, "on_each_pair's_order": {"agree": 1, "disagree": 0}, "mean_difference": 0.2, "mean_absolute_difference_as_percent_of_the_mean_size": 29.9, "mean_absolute_difference_in_changes_between_members_as_percent_of_their_mean_size": 60.0}, "RPBE against r²SCAN+rVV10": {"on_each_member's_sign": {"agree": 2, "disagree": 0}, "on_each_pair's_order": {"agree": 0, "disagree": 1}, "mean_difference": -0.685, "mean_absolute_difference_as_percent_of_the_mean_size": 102.2, "mean_absolute_difference_in_changes_between_members_as_percent_of_their_mean_size": 390.0}, "ωB97M-V on a cluster against r²SCAN+rVV10": {"on_each_member's_sign": {"agree": 2, "disagree": 0}, "on_each_pair's_order": {"agree": 1, "disagree": 0}, "mean_difference": 0.16, "mean_absolute_difference_as_percent_of_the_mean_size": 23.9, "mean_absolute_difference_in_changes_between_members_as_percent_of_their_mean_size": 60.0}}}]}